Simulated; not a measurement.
{"formula": "Fe(H2PO4)2·2H2O", "space_group": "P2_1/c", "property": "altermagnetism and spin splitting", "method": {"name": "r²SCAN+U+rVV10 (U = 2.5 eV on Fe)", "program": "dft", "known_error": "Its classing of a given order agreed with a second analysis for all 137 antiferromagnets in our tests, and r²SCAN overstated the largest splitting by 40% in the one metal that we set against photoemission (Yang et al., arXiv:2405.12575)."}, "notes": ["These values belong to the calculated collinear order, which may well not be the real one, and another order would have others.", "The splittings leave out spin–orbit coupling, and are between each band and the same band of the other spin at its k-point. Bands are paired in order of energy, which understates a splitting where they cross.", "A mean splitting is over a k-mesh with points where symmetry allows no splitting, which in our tests made it typically 5% too low, and can hide most of a small one.", "The remaining notes are on the crystal's structure and ground state.", "In our tests on oxides, the gap in r²SCAN with a U missed measured ones by 0.5 eV on average, and was about as often too wide as too narrow.", "r²SCAN+U+rVV10 can choose the wrong magnetic order, or give one to a crystal that really has none."], "caution": "Some of these results are doubtful; see the notes after them.", "structure": {"cell": {"a": 5.267, "b": 9.972, "c": 8.634, "beta": 124.17}, "sites": [["Fe", "2a", 0, 0, 0], ["H", "4e", 0.1207, 0.2226, 0.5043], ["H", "4e", 0.3978, 0.5757, 0.3321], ["H", "4e", 0.4067, 0.047, 0.7247], ["H", "4e", 0.4529, 0.61, 0.0988], ["P", "4e", 0.0938, 0.7157, 0.8419], ["O", "4e", 0.0248, 0.17, 0.8544], ["O", "4e", 0.1338, 0.6333, 0.369], ["O", "4e", 0.1386, 0.1675, 0.6092], ["O", "4e", 0.4063, 0.6422, 0.9761], ["O", "4e", 0.4799, 0.0357, 0.2114]], "relaxed_in": "r²SCAN+U+rVV10 (U = 2.5 eV on Fe)", "starting_structure": "a calculated one from the Materials Project"}, "values": {"is_altermagnet": true, "largest_spin_moment_within_a_sphere_μB": 3.51, "wave_type": "d", "mean_splitting_in_the_top_1_eV_of_filled_states_eV": 0.0, "mean_splitting_in_the_bottom_1_eV_of_empty_states_eV": 0.004, "largest_splitting_in_those_filled_states_eV": 0.001, "is_clearly_below_other_sorts_of_order": false, "best_other_order_less_best_altermagnet_meV_per_magnetic_atom": -0.1}, "ground_state": {"method": "r²SCAN+U+rVV10", "program": "dft", "energy_above_hull_meV_per_atom": 0, "magnetic_order": "antiferromagnetic"}, "notes_on_the_results": {"notes": ["In the calculated order, spins are parallel out to 5.27 Å, and opposed in all of the Fe–Fe pairs at 6.60 Å and in all at 6.76 Å. The real crystal's pattern can be another.", "It is an altermagnet, of d-wave type. No translation or inversion takes one spin's atoms to the other's, but a twofold screw rotation does. So the two spins' bands are split, with a sign that changes across two surfaces through Γ. Of the orders that were searched, the best that isn't an altermagnet lies within 0.5 meV per Fe of it, which is too close to rank. That compares the best order of each sort on the structure and k-points of the search's rougher runs, and so leaves out what each gains by relaxing. An order that alternates from cell to cell is no altermagnet. For each of the 7 distinct ways to double the cell, the one that is most like this order was also run, with no atom moved from this order's own relaxed structure. The lowest of those, which alternates across the (100) planes, lies within 0.5 meV per Fe of it, which is too close to rank. The energy that is given for the best other order counts the lowest of the doubled cells too."]}, "run_times": {"this_property": ["r²SCAN+U+rVV10 single point, 8 runs (spin-polarised): from 30 s (42 atoms, 64 k-points) to 82 s (84 atoms, 32 k-points) on 16 vCPUs (AMD EPYC), summing to 6.5 min."]}}